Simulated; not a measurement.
{"formula": "In2BP3O12", "space_group": "P6_3/m", "property": "the gap in a hybrid whose share of exact exchange follows the crystal's screening", "method": {"name": "a dielectric-dependent hybrid, starting from the crystal as relaxed in r²SCAN", "program": "dft", "run_in": "DD-r²SCANH with spin–orbit coupling", "in_general": "DD-r²SCANH is r²SCAN with a share 1/ε∞ of exact exchange at every range. Elements beyond Ni bring spin–orbit coupling, except beside some lanthanides. Zero-point motion, narrowing wide gaps by up to 1 eV, is omitted. Allowing for both, over 39 solids (Riemelmoser et al., 2026, Nat. Commun. 17, 8323) its mean error was 0.1 eV for gaps under 4.5 eV and 0.4 above. HSE06 rivals it only below 2 eV. The DFT code gives the permittivity and the levels, and our own scripts find the band edges among them.", "caveats": ["This hybrid has no fitted number, but its authors chose r²SCAN as its base by agreement with measured band gaps, and this crystal may have been among those compared."]}, "notes": ["The DFT code calculated the crystal as relaxed in r²SCAN, with no atom moved, in the dielectric-dependent hybrid DD-r²SCANH, which here is r²SCAN with 36.7% exact exchange at every range."], "values": {"band_gap_by_DD-r²SCANH_in_eV": 8.37, "excess_of_the_least_direct_gap_over_the_band_gap_by_DD-r²SCANH_in_eV": 0, "electronic_permittivity_by_r²SCAN": 2.72}, "structure": {"cell": {"a": 8.205, "c": 7.8}, "sites": [["In", "4f", "1/3", "2/3", 0.0447], ["B", "2a", 0, 0, 0.25], ["P", "6h", 0.3501, 0.0417, 0.25], ["O", "6h", 0.0612, 0.1878, 0.25], ["O", "6h", 0.1244, 0.5131, 0.25], ["O", "12i", 0.1542, 0.735, 0.5866]], "relaxed_in": "r²SCAN", "starting_structure": "a measured one from the Crystallography Open Database"}, "notes_on_the_results": {"notes": ["That share is the inverse of the electronic permittivity, which by perturbation theory in r²SCAN is 2.72, the mean of the principal values 2.69, 2.74 and 2.74.", "Band gap in DD-r²SCANH, with spin–orbit coupling: 8.37 eV, direct, at Γ. Without the coupling the band gap is 8.38 eV. The change that the coupling makes was found on a coarser k-mesh."]}, "run_times": {"this_calculation": ["r²SCAN DFPT permittivity and Born charges with their ground state (36 atoms, 3×3×3 k-mesh, further k-points of its own for the field's response): 26 s on 16 vCPUs (AMD EPYC).", "r²SCAN-based global hybrid single point with band energies, 2 runs (36 atoms, bands at 4 k-points): 83 s (12 k-points) and 2.4 min (3×3×3 k-mesh) on 16 vCPUs (AMD EPYC).", "r²SCAN+SOC single point with band energies (36 atoms, 3×3×3 k-mesh, with a search for the band edges over many further k-points): 15 s on 16 vCPUs (AMD EPYC).", "r²SCAN-based global hybrid+SOC single point (36 atoms, 12 k-points): 3.9 min on 32 vCPUs (Intel Xeon).", "Together these used 3.3 vCPU-hours."]}}